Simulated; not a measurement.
{"material": "amorphous SiO₂/largely crystalline HfO₂ with an oxide layer of Tb", "family": "dipole layers between amorphous silica and largely crystalline hafnia", "design": {"dopant": "Tb", "codopant": null, "share": 50}, "added_cations_1e14_per_cm2": {"Tb": 7.26}, "method": "Learned potentials made this structure. NEP89 quenched the two films, and PET-MAD relaxed them, and then, with every mass set to 25 u, melted the middle of the stack at 5000 K, held it at 3200 K for 4.5 ps, cooled it to 1400 K in 9 ps and then to 100 K, and relaxed it. r²SCAN in our DFT code at 500 eV (PAW, Γ point, dipole correction) then relaxed it for up to 12 steps, towards 0.12 eV/Å. Atoms tagged 0 stayed where the potentials put them, and those tagged 2 moved as one body. The undoped stacks' and crystalline oxides' values were calculated beforehand in our DFT code, with the same PAW files. A threshold shift is the vacuum step of a blank, which is the same stack with a layer of HfO₂, less this stack's. The learned potential is poor for open 4f shells, so it melted Y in place of Tb, and only the DFT relaxation tells the two apart. There Tb is trivalent, with its 4f electrons held in the core, so their levels are left out of the gap.", "check_against_measurements": "This method missed its check: for six elements, differences between mean shifts were 0.32 V off, where 0.25 was allowed and predicting no change gives 0.44. That supports a large change's direction, and not its size. The other quantities are unchecked. No measured shift was compared for Tb.", "limits": "There is no silicon channel, gate metal or fixed charge, and the layer was put at the interface by hand. The potentials have no explicit long-range electrostatics. PET-MAD's energies favour large dipoles more than r²SCAN's do, so it probably exaggerates differences between layers. The slab's free faces can set its gap. The melt's height is fixed by an assumed volume for each oxide, which the added thickness mostly repeats.", "note": "This is one small glass. Its step scatters from glass to glass by 0.6 to 1.2 V, depending on the layer, so only the mean of many is a prediction. A state's shares are as our DFT code divides it among the atoms, and another division would give other shares.", "caution": "Some of these results are doubtful; see the notes after them.", "zero_of_the_shifts": "The blank only adds HfO₂ to HfO₂, which should shift nothing, yet its vacuum step lies 0.26 ± 0.05 V from that of the stack with no layer, for an unknown cause. So the zero of these shifts is unsure by about that much, and those from the blank were mostly more negative than the measured ones.", "threshold_shift_of_all_cells_V": {"mean": -0.387, "standard_error": 0.08, "cells": 128, "mean_from_the_stack_with_no_layer": -0.123}, "r2SCAN": {"vacuum_step_hafnia_less_silica_eV": -1.541, "slab_gap_eV": 4.3, "highest_filled_state_shares": {"Si": 0.0, "O": 0.95, "Hf": 0.05, "Tb": 0.0}, "lowest_empty_state_shares": {"Si": 0.0, "O": 0.39, "Hf": 0.61, "Tb": 0.0}, "threshold_shift_V": -0.764, "largest_force_left_eV_per_angstrom": 0.103, "dopants": {"Tb": {"effective_coordination_number": 5.33, "oxygen_bond_angstrom": 2.288, "share_of_its_oxygens_on_Si": 0.38, "share_of_its_oxygens_on_Hf": 0.62}}, "Si_O_Si_bridges": 43, "oxygens_on_one_Si": 10, "O_O_bonds": 0}, "structure_from_the_learned_potentials": {"cell_angstrom": [10.5, 10.5, 29.0], "elements": "Si O Si Si Si O O Si O O Si O O O O O Si O Si O O O O Si O Si Si O O O O Si O O O Si Si Si O O O Si Si Si Si O Si O O O O O O Si O O Si O O O O O O O O O Si O O Si O O Hf Hf O O O O Hf O Hf O O O O O O O Hf O O O O Hf Hf O O O Hf Hf O O Hf Hf O O O Hf O O O O O O O Hf Hf O Hf O O O O O O O O Hf O Hf O Hf Hf O O Hf O Hf O Hf O Hf Hf O O Tb O Tb Tb O O O Tb Tb Tb Tb Tb O O O O O O O", "tags": "00010100000110000111010101100011010000111011011010101100001101001110101121222121112211121121222212212221221122112221221111221112121121122122111111111111111111111111", "positions_angstrom": [[4.517, 4.554, 6.075], [3.075, 4.313, 6.769], [4.161, 9.939, 6.093], [7.282, 8.086, 12.449], [8.043, 7.101, 6.158], [4.255, 0.404, 10.113], [4.951, 3.144, 5.419], [3.866, 0.668, 8.573], [1.1, 3.578, 8.436], [8.564, 9.489, 8.524], [5.426, 1.963, 6.436], [9.899, 10.496, 10.685], [9.628, 3.993, 12.94], [9.339, 2.092, 8.164], [1.422, 2.11, 6.328], [8.844, 5.83, 5.562], [1.598, 0.598, 6.909], [6.477, 9.355, 13.12], [3.605, 0.452, 11.592], [8.085, 8.627, 11.099], [9.036, 8.365, 6.22], [6.744, 4.628, 11.748], [6.899, 2.22, 7.002], [1.673, 5.71, 14.861], [2.257, 0.732, 8.387], [5.749, 5.71, 11.144], [9.154, 9.176, 10.01], [7.51, 6.721, 7.656], [4.508, 1.939, 7.79], [8.569, 0.456, 6.267], [2.102, 6.863, 11.159], [0.574, 7.41, 11.125], [5.689, 4.797, 7.182], [4.178, 5.287, 11.465], [2.621, 10.382, 5.873], [6.006, 6.187, 7.955], [9.541, 4.578, 6.277], [8.461, 1.982, 6.782], [4.63, 8.47, 14.951], [5.816, 6.004, 9.542], [10.384, 8.084, 9.825], [9.264, 9.726, 7.057], [4.526, 2.038, 13.857], [2.699, 5.569, 11.988], [1.624, 3.633, 6.882], [1.993, 0.454, 11.348], [0.55, 10.39, 11.815], [5.227, 0.574, 5.621], [6.062, 7.12, 11.936], [0.638, 4.596, 6.018], [1.552, 4.405, 11.816], [5.017, 7.252, 7.234], [0.673, 8.729, 12.146], [5.055, 9.598, 13.84], [9.304, 4.631, 7.911], [4.519, 5.859, 5.084], [5.155, 7.275, 5.607], [0.322, 10.137, 7.101], [7.065, 5.786, 15.711], [3.863, 9.71, 12.67], [6.736, 7.377, 5.223], [1.214, 4.199, 15.097], [4.384, 8.617, 5.186], [4.37, 9.854, 7.732], [4.06, 4.414, 17.235], [9.879, 3.685, 10.377], [10.406, 4.549, 11.654], [8.979, 3.137, 5.76], [2.802, 5.877, 13.618], [10.008, 3.449, 8.796], [4.336, 1.725, 12.261], [10.135, 6.155, 11.516], [3.662, 2.959, 22.395], [9.172, 7.01, 19.72], [8.905, 1.548, 21.91], [3.664, 1.587, 23.87], [1.914, 4.077, 22.093], [3.294, 0.13, 20.136], [0.163, 2.962, 22.391], [6.993, 2.81, 20.166], [5.277, 0.668, 20.003], [8.908, 5.126, 19.391], [5.41, 1.548, 21.909], [3.66, 6.846, 23.841], [8.358, 2.517, 14.873], [2.169, 8.856, 17.904], [7.308, 0.171, 20.062], [1.917, 9.333, 22.081], [5.293, 7.111, 19.647], [5.411, 9.253, 19.005], [7.162, 4.407, 23.914], [0.738, 0.264, 19.246], [3.659, 4.404, 23.916], [0.165, 8.217, 22.362], [5.41, 5.555, 23.479], [8.911, 4.074, 22.099], [5.119, 0.596, 14.563], [3.668, 9.643, 23.9], [8.915, 0.292, 23.487], [0.882, 0.002, 17.121], [5.41, 4.075, 22.104], [0.164, 4.407, 23.908], [7.165, 8.213, 22.366], [2.758, 5.794, 18.241], [0.161, 6.847, 23.833], [5.408, 6.802, 21.887], [3.909, 2.661, 20.185], [7.733, 4.859, 17.475], [5.419, 9.331, 22.084], [1.914, 6.806, 21.883], [1.905, 3.726, 18.411], [4.052, 5.365, 19.682], [7.159, 1.589, 23.871], [0.166, 9.644, 23.9], [0.164, 1.588, 23.861], [8.656, 1.735, 19.669], [3.666, 8.214, 22.363], [7.159, 6.847, 23.842], [5.228, 3.711, 18.861], [4.444, 7.18, 17.69], [8.717, 0.445, 18.0], [10.312, 9.208, 15.913], [8.906, 6.803, 21.884], [7.169, 9.644, 23.905], [6.367, 5.495, 18.813], [5.378, 1.512, 18.244], [8.786, 3.01, 18.004], [1.914, 5.555, 23.472], [6.55, 9.888, 16.718], [7.16, 2.96, 22.396], [0.073, 2.76, 20.091], [7.431, 9.397, 18.41], [8.912, 5.554, 23.474], [8.542, 7.71, 17.893], [7.277, 7.842, 20.149], [5.417, 0.292, 23.488], [1.918, 1.55, 21.908], [10.447, 4.259, 18.404], [8.914, 9.332, 22.082], [1.918, 0.293, 23.486], [0.528, 1.829, 16.38], [2.059, 1.838, 19.636], [1.94, 9.115, 19.798], [0.832, 6.076, 18.821], [3.537, 7.942, 20.282], [2.616, 2.827, 16.398], [0.13, 8.268, 20.28], [4.194, 9.7, 17.013], [7.439, 4.216, 13.738], [2.56, 6.199, 16.14], [0.556, 6.844, 14.574], [2.366, 10.183, 15.72], [4.838, 6.295, 15.777], [9.113, 7.255, 15.632], [10.444, 2.437, 14.369], [1.303, 9.003, 14.376], [7.296, 1.559, 16.507], [5.571, 3.202, 14.204], [9.617, 5.252, 16.759], [6.422, 3.459, 17.149], [8.208, 7.432, 13.591], [2.682, 1.169, 17.81], [0.284, 0.439, 13.302], [3.063, 2.276, 14.426]]}, "structure_after_r2SCAN": {"cell_angstrom": [10.5, 10.5, 29.0], "elements": "Si O Si Si Si O O Si O O Si O O O O O Si O Si O O O O Si O Si Si O O O O Si O O O Si Si Si O O O Si Si Si Si O Si O O O O O O Si O O Si O O O O O O O O O Si O O Si O O Hf Hf O O O O Hf O Hf O O O O O O O Hf O O O O Hf Hf O O O Hf Hf O O Hf Hf O O O Hf O O O O O O O Hf Hf O Hf O O O O O O O O Hf O Hf O Hf Hf O O Hf O Hf O Hf O Hf Hf O O Tb O Tb Tb O O O Tb Tb Tb Tb Tb O O O O O O O", "tags": "00010100000110000111010101100011010000111011011010101100001101001110101121222121112211121121222212212221221122112221221111221112121121122122111111111111111111111111", "positions_angstrom": [[4.517, 4.554, 6.075], [3.075, 4.313, 6.769], [4.161, 9.939, 6.093], [7.163, 8.153, 12.36], [8.043, 7.101, 6.158], [4.264, 0.412, 10.098], [4.951, 3.144, 5.419], [3.866, 0.668, 8.573], [1.1, 3.578, 8.436], [8.564, 9.489, 8.524], [5.426, 1.963, 6.436], [9.856, 10.559, 10.655], [9.571, 4.161, 12.901], [9.339, 2.092, 8.164], [1.422, 2.11, 6.328], [8.844, 5.83, 5.562], [1.598, 0.598, 6.909], [6.392, 9.44, 13.044], [3.552, 0.591, 11.529], [8.036, 8.68, 11.057], [9.036, 8.365, 6.22], [6.717, 4.731, 11.719], [6.899, 2.22, 7.002], [1.53, 5.854, 14.74], [2.257, 0.732, 8.387], [5.684, 5.765, 11.117], [9.138, 9.221, 10.004], [7.51, 6.721, 7.656], [4.508, 1.939, 7.79], [8.569, 0.456, 6.267], [2.104, 6.906, 11.049], [0.595, 7.488, 11.044], [5.689, 4.797, 7.182], [4.134, 5.298, 11.444], [2.621, 10.382, 5.873], [6.006, 6.187, 7.955], [9.541, 4.578, 6.277], [8.461, 1.982, 6.782], [4.454, 8.644, 14.838], [5.769, 6.018, 9.52], [10.387, 8.166, 9.764], [9.264, 9.726, 7.057], [4.465, 2.213, 13.729], [2.657, 5.63, 11.93], [1.624, 3.633, 6.882], [1.946, 0.618, 11.256], [0.544, 10.475, 11.747], [5.227, 0.574, 5.621], [5.924, 7.218, 11.847], [0.638, 4.596, 6.018], [1.505, 4.474, 11.781], [5.017, 7.252, 7.234], [0.734, 8.817, 12.046], [4.976, 9.75, 13.756], [9.304, 4.631, 7.911], [4.519, 5.859, 5.084], [5.155, 7.275, 5.607], [0.322, 10.137, 7.101], [6.882, 5.974, 15.592], [3.774, 9.865, 12.612], [6.736, 7.377, 5.223], [1.135, 4.335, 15.012], [4.384, 8.617, 5.186], [4.37, 9.854, 7.732], [3.876, 4.653, 17.046], [9.861, 3.716, 10.369], [10.368, 4.649, 11.606], [8.979, 3.137, 5.76], [2.729, 6.005, 13.549], [10.008, 3.449, 8.796], [4.306, 1.878, 12.136], [10.128, 6.249, 11.414], [3.451, 3.174, 22.195], [9.012, 7.168, 19.529], [8.694, 1.763, 21.71], [3.453, 1.801, 23.67], [1.704, 4.291, 21.893], [3.099, 0.331, 19.989], [-0.048, 3.177, 22.191], [6.765, 3.021, 19.947], [5.072, 0.872, 19.811], [8.736, 5.289, 19.168], [5.2, 1.763, 21.709], [3.449, 7.061, 23.641], [8.256, 2.63, 14.733], [1.97, 9.028, 17.74], [7.104, 0.394, 19.877], [1.706, 9.548, 21.881], [5.106, 7.317, 19.464], [5.231, 9.455, 18.865], [6.952, 4.622, 23.714], [0.531, 0.458, 19.081], [3.448, 4.619, 23.716], [-0.045, 8.431, 22.162], [5.2, 5.769, 23.279], [8.7, 4.288, 21.899], [5.077, 0.768, 14.438], [3.458, 9.857, 23.7], [8.705, 0.507, 23.287], [0.72, 0.186, 16.966], [5.2, 4.289, 21.904], [-0.046, 4.622, 23.708], [6.954, 8.428, 22.166], [2.555, 6.002, 18.078], [-0.049, 7.061, 23.633], [5.197, 7.016, 21.687], [3.71, 2.871, 19.994], [7.546, 5.034, 17.323], [5.209, 9.546, 21.884], [1.704, 7.021, 21.683], [1.742, 3.926, 18.246], [3.864, 5.565, 19.504], [6.949, 1.803, 23.671], [-0.044, 9.859, 23.7], [-0.046, 1.802, 23.661], [8.46, 1.93, 19.465], [3.456, 8.429, 22.163], [6.949, 7.062, 23.642], [5.045, 3.928, 18.707], [4.267, 7.393, 17.524], [8.53, 0.617, 17.819], [10.241, 9.343, 15.74], [8.696, 7.018, 21.684], [6.958, 9.858, 23.705], [6.185, 5.703, 18.653], [5.133, 1.678, 18.024], [8.588, 3.174, 17.81], [1.703, 5.769, 23.272], [6.385, 10.011, 16.566], [6.949, 3.175, 22.196], [-0.13, 2.957, 19.893], [7.264, 9.575, 18.258], [8.701, 5.769, 23.274], [8.398, 7.902, 17.727], [7.099, 8.039, 19.952], [5.207, 0.507, 23.288], [1.708, 1.765, 21.708], [10.273, 4.406, 18.164], [8.704, 9.546, 21.882], [1.707, 0.507, 23.286], [0.383, 2.047, 16.297], [1.858, 2.04, 19.474], [1.739, 9.322, 19.627], [0.6, 6.248, 18.617], [3.33, 8.136, 20.08], [2.538, 2.953, 16.257], [-0.072, 8.469, 20.086], [4.033, 9.845, 16.895], [7.402, 4.443, 13.728], [2.337, 6.48, 16.01], [0.396, 6.937, 14.367], [2.244, 10.448, 15.59], [4.658, 6.427, 15.617], [8.991, 7.415, 15.492], [10.348, 2.527, 14.241], [1.332, 9.067, 14.296], [7.059, 1.719, 16.305], [5.501, 3.363, 14.128], [9.419, 5.392, 16.527], [6.224, 3.646, 17.0], [8.057, 7.429, 13.472], [2.492, 1.322, 17.698], [0.266, 0.496, 13.235], [2.984, 2.426, 14.252]]}, "notes_on_the_results": {"known_limit": "Where our DFT code holds a lanthanide's 4f shell in the core, it uses pslibrary's PAW files with an added f projector. That projector was set by agreement with VASP, so a repeat in VASP isn't wholly independent. "}, "run_times": ["melt and quench of 2 cells with the learned potential PET-MAD, 64 runs (164 atoms): 2,140 to 5,360 s each on 4 vCPUs (AMD EPYC, Intel Xeon).", "r²SCAN relaxation in our DFT code, 128 runs (164 atoms): 125 to 1,209 s each on 16 vCPUs (AMD EPYC, Intel Xeon).", "HSE06 single point in our DFT code, 4 runs (164 atoms): 485 to 1,834 s each on 16 vCPUs (AMD EPYC, Intel Xeon)."]}